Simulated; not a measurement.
{"formula": "MnCo2ZnC", "space_group": "P4/mmm", "property": "orbital make-up of the electronic states", "method": {"name": "r²SCAN, with Löwdin's projections of the states", "program": "our DFT code", "known_error": "In our tests on 61 crystals, our DFT code and VASP agreed within 0.05 eV on a centre and 1 point on a share nine times in ten, but another choice of orbitals often changes a share by 10 to 60% of itself, and typically moves a centre by 0.1 eV, or by 0.3 for an early metal's d and 0.7 for a metal's p."}, "notes": ["Our DFT code projects the states on free atoms' orbitals, made orthogonal by Löwdin's method, and our own script averages over energy, so counts and shares are approximate.", "A shell's centre is the mean energy of the middle 80% of its filled states, over all its element's atoms, and its marks are the means around their 10% and 90% points. Its count includes its share of the bonds, so a formally empty shell has one too.", "In our tests against measurement (in arXiv:1505.05245 and arXiv:2007.11150), r²SCAN put the d states of Zn and Cd 1.6 to 3.2 eV too high.", "Energies are from the Fermi level, and states are counted down to −12 eV, or −17 for Zn 3d and C 2p. A shell may have gaps between its marks, so its centre is a mean and needn't be a level. Weight in a distant band can pull a mark far out, and the centre too.", "Densities of states are of both spins, and are converged to about 5%, except beside narrow peaks and in dips. Those at the Fermi level are averaged over about 0.1 eV, so beside a steep edge they take in its tail.", "The rest of the states lies in shells that aren't named, such as most elements' outer s, or in no orbital, as between the atoms. Most metals' empty p shells aren't projected on, so their neighbours' counts and shares take in part of that weight.", "The remaining notes are on the crystal's structure and ground state.", "r²SCAN puts the magnetic metals Cr, Fe and Co too low in energy beside many of their compounds, so one that has been made can seem unstable, most of all where that element is among its competing phases.", "r²SCAN can give a metal moments that are too large, or that the real one lacks, and can choose the wrong order."], "structure": {"cell": {"a": 3.76, "c": 3.91}, "sites": [["Mn", "1a", 0, 0, 0], ["Co", "2e", 0, 0.5, 0.5], ["Zn", "1c", 0.5, 0.5, 0], ["C", "1b", 0, 0, 0.5]], "relaxed_in": "r²SCAN", "starting_structure": "a calculated one from the Alexandria database"}, "values": {"filled_shells": {"Mn 3d": {"electrons_per_atom": 5.7, "centre_eV": -2.89, "lower_mark_eV": -5.5, "upper_mark_eV": -1.0}, "Co 3d": {"electrons_per_atom": 7.7, "centre_eV": -2.46, "lower_mark_eV": -5.0, "upper_mark_eV": -0.8}, "Zn 3d": {"electrons_per_atom": 10.0, "centre_eV": -7.42, "lower_mark_eV": -7.7, "upper_mark_eV": -7.0}, "C 2p": {"electrons_per_atom": 3.6, "centre_eV": -5.5, "lower_mark_eV": -7.6, "upper_mark_eV": -2.3}}, "states_at_the_fermi_level_per_eV_per_atom": 0.65, "mean_states_per_eV_per_atom_in_ranges_from_the_fermi_level": {"−1.5 to 0 eV": 0.72, "−0.3 to 0 eV": 0.62, "0 to 0.3 eV": 0.64, "0 to 1.5 eV": 0.66}, "shares_at_the_fermi_level_percent": {"Co 3d": 62, "Mn 3d": 19, "C 2p": 8, "Zn 3d": 1, "the rest": 10}, "states_at_the_fermi_level_per_eV_per_atom_of_its_element": {"Mn 3d": 0.63, "Co 3d": 1.01, "Zn 3d": 0.019, "C 2p": 0.27}}, "ground_state": {"method": "r²SCAN", "program": "our DFT code", "energy_above_hull_meV_per_atom": 131, "magnetic_order": "ferromagnetic"}, "notes_on_the_results": {"notes": ["Within 1.5 eV of the Fermi level the density of states, per eV and atom and averaged over about 0.1 eV, is highest (1.33) at the lower end of that range. Within 1.5 eV of the Fermi level it is lowest (0.42) at +0.60 eV."]}, "run_times": {"this_property": ["Our DFT code, r²SCAN single point with density of states (5 atoms, 900 k-points, 5,508-point k-mesh for the density of states, spin-polarised): 23 s on 16 vCPUs (AMD EPYC)."]}}